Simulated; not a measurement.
{"formula": "TlHg2InBr8", "space_group": "P-1", "property": "Bader charges", "method": {"name": "r²SCAN+rVV10, with Bader's analysis of the density", "program": "our DFT code", "known_error": "In our tests on over 100 crystals, our DFT code's and VASP's mean charges of an element differed by 0.01 e in the median, and by about 0.3 e at most, in perchlorates, where our DFT code's match a calculation with all the electrons."}, "notes": ["Sites are numbered by element in the order of the structure's list, and are given only where an element's atoms differ by 0.05 e or more.", "A Bader charge is not an oxidation state: in a salt it's usually smaller, and in an alloy it also counts how the atoms share the space.", "Our own script averages the atoms' charges, and gives any maximum of the density on a bond between two like atoms of a non-metal or metalloid to those atoms.", "The values leave out spin–orbit coupling.", "The remaining notes are on the crystal's structure and ground state.", "Without spin–orbit coupling, the gap in r²SCAN+rVV10 of a halide of Tl or Pb is typically about 10% too narrow."], "caution": "The crystal's structure or ground state is in some doubt; see the notes after the results.", "structure": {"cell": {"a": 6.727, "b": 6.934, "c": 9.18, "alpha": 112.61, "beta": 92.18, "gamma": 99.66}, "sites": [["Tl", "1a", 0, 0, 0], ["Hg", "2i", 0.4972, 0.2461, 0.7887], ["In", "1b", 0, 0, 0.5], ["Br", "2i", 0.081, 0.7082, 0.2166], ["Br", "2i", 0.164, 0.81, 0.6545], ["Br", "2i", 0.3668, 0.2542, 0.5255], ["Br", "2i", 0.4772, 0.2737, 0.0717]], "relaxed_in": "r²SCAN+rVV10", "starting_structure": "a calculated one from the Alexandria database"}, "values": {"mean_charges_e": {"Tl": 0.71, "Hg": 0.74, "In": 1.52, "Br": -0.46}, "charges_of_unlike_sites_e": {"Br1": -0.53, "Br2": -0.53, "Br3": -0.39, "Br4": -0.4}, "mean_basin_volumes_Å3": {"Tl": 33.6, "Hg": 23.8, "In": 15.1, "Br": 36.0}}, "ground_state": {"method": "r²SCAN+rVV10", "program": "our DFT code", "energy_above_hull_meV_per_atom": 42, "magnetic_order": "none"}, "notes_on_the_results": {"notes": ["The remaining notes are on the crystal's structure and ground state.", "The crystal's relaxation moved far from the starting structure."]}, "run_times": {"this_property": ["Our DFT code, r²SCAN+rVV10 single point with Bader charges (12 atoms, 120 k-points): 27 s on 16 vCPUs (Intel Xeon)."]}}